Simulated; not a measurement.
{"formula": "ScMg2Zr2", "space_group": "I4/mmm", "property": "relaxed structure and formation energy", "method": {"name": "r²SCAN", "program": "dft", "known_error": "On alloys and other crystals with few anions or none in our tests, it missed measured formation enthalpies by 0.05 eV per atom and volumes by 1.5% on average. Its competing phases and elements may have used any of our builds. Put on one zero, their energies agreed within 0.13 meV per atom in nine of ten, but about one magnetic run in fifty ended in another state."}, "notes": ["A learned potential took the relaxation's first steps, and DFT finished it. No distortion of lower symmetry was looked for, except any that an order of spins or orbitals brings, so the crystal may be unstable against one.", "The hull is built from a list of measured and predicted phases of these elements, in the same method. Most of those were relaxed by a learned potential and then loosely by DFT, which in a few left the potential's cell as it was.", "In our tests the cohesive energies of 22 transition metals missed by 0.4 eV per atom on average, and a compound carries its elements' errors in proportion.", "The states at the Fermi level are averaged over about 0.1 eV.", "The formation energy is relative to hcp Sc (ferromagnetic in r²SCAN, unlike the real metal; the moments lower that metal by about 40 meV per Sc atom), hcp Mg and ω-Zr (lower in r²SCAN than its usual form).", "Our list of phases has no other structure of this formula, so none was compared."], "values": {"formation_energy_eV_per_atom": 0.012, "energy_above_hull_meV_per_atom": 59, "cohesive_energy_eV_per_atom": 3.75, "band_gap_eV": 0.0, "states_at_fermi_level_per_eV_per_atom": 0.93, "unenhanced_sommerfeld_coefficient_mJ_per_K2_per_mol_of_atoms": 2.19, "density_g_per_cm3": 4.02, "volume_Å3_per_atom": 22.82, "magnetic_order": "none", "dimensions_of_bonding": 3, "is_polar": false, "nearest_neighbours_Å": {"Mg–Mg": 3.11, "Mg–Zr": 3.19, "Sc–Sc": 3.19}, "neighbours": {"Sc": "4 Sc at 3.19 Å and 8 Zr at 3.20 Å [cuboctahedron]", "Mg": "8 Mg (4 at 3.11 and 4 at 3.19 Å) and 4 Zr at 3.19 Å [cuboctahedron]", "Zr": "4 Mg at 3.19 Å, 4 Zr at 3.19 Å and 4 Sc at 3.20 Å [cuboctahedron]"}, "lowest_mixture_of_other_formulas": [{"formula": "ScMg2Zr", "space_group": "P4mm", "share_of_atoms": 0.711, "formation_energy_eV_per_atom": -0.057, "structure_is_from": "Alexandria"}, {"formula": "ScZr8", "space_group": "P6/mmm", "share_of_atoms": 0.2, "formation_energy_eV_per_atom": -0.02, "structure_is_by_analogy": true}, {"formula": "MgZr", "space_group": "P4/nmm", "share_of_atoms": 0.089, "formation_energy_eV_per_atom": -0.023, "structure_is_from": "OQMD"}], "energy_above_that_mixture_meV_per_atom": 59}, "structure": {"cell": {"a": 3.195, "c": 22.354}, "sites": [["Sc", "2a", 0, 0, 0], ["Mg", "4e", 0, 0, 0.2021], ["Zr", "4e", 0, 0, 0.3984]], "relaxed_in": "r²SCAN", "before_relaxation": {"source": "a calculated one from the Alexandria database", "space_group": "I4/mmm", "cell": {"a": 3.195, "c": 22.297}, "sites": [["Sc", "2a", 0, 0, 0], ["Mg", "4e", 0, 0, 0.2013], ["Zr", "4e", 0, 0, 0.3993]]}}, "notes_on_the_results": {"notes": ["No lower state came from starting with parallel or opposed spins. The first, coarse run had moments, which died in the relaxation."]}, "run_times": {"relaxation_and_ground_state": ["The learned potential PET-MAD, first guess at the structure, which DFT may not use (5 atoms): 13 s on 4 vCPUs (AMD EPYC).", "r²SCAN single point, 15 runs: from 6 s (5 atoms, 288 k-points, light settings) to 33 s (10 atoms, 144 k-points, spin-polarised, light settings) on 4 vCPUs (AMD EPYC), summing to 3.9 min.", "r²SCAN single point, 2 runs (10 atoms, 196 k-points, spin-polarised, light settings): 8 to 9 s each on 16 vCPUs (AMD EPYC).", "r²SCAN relaxation, 2 runs (5 atoms, 324 k-points, spin-polarised): 22 s (5 steps) and 25 s (4 steps) on 4 vCPUs (AMD EPYC).", "r²SCAN single point with band energies (5 atoms, 400 k-points, bands at 198 k-points): 15 s on 4 vCPUs (AMD EPYC).", "Together these used 25 vCPU-minutes."]}}